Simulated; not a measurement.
{"material": "amorphous In₀.₇Er₀.₃O₁.₅ on GaN", "family": "amorphous insulators on GaN and silicon carbide", "design": {"channel": "GaN", "host": "In", "guest": "Er", "share": 0.3, "nitrogen": 0}, "what": "band alignment of amorphous In₀.₇Er₀.₃O₁.₅ on GaN(0001)", "method": "The line-up is the mean of 10 stacks in r²SCAN, and the insulator's edges are the median of 6 vibrating cells in dielectric-dependent PBE0. All were quenched with the learned potential PET-MAD. The channel's edges are HSE06's, with spin–orbit coupling. The code is our DFT code, but for the channel's lattice and spin–orbit shift and the permittivity, which are VASP's. The interfaces are abrupt, with no interlayer. A stack has a gap if r²SCAN gives it over 0.3 eV at its one k-point. The others are averaged in, and the barriers are unsound if they are the majority. The optical permittivity is from r²SCAN in VASP.", "check_against_measurements": {"summary": "Barriers for holes were compared with 18 photoemission values from three groups, mostly of simple oxides on GaN. A change of insulator within one group's values was 0.63 eV off, against 1.03 eV for predicting no change, but among the metal oxides alone it was hardly better than predicting no change. Barriers for electrons failed the same check (1.6 eV off, no better than no change), and oxynitrides, the interface's own dipole and the other properties are unchecked.", "properties": {"barrier for holes": {"bar": "missed, with an error in a change of 0.63 eV, where 0.5 was allowed and predicting no change gives 1.03", "least_change_taken_as_resolved": "0.65 eV"}}, "failed": {"barrier for electrons": "an error in a change of 1.63 eV, against a bar of 0.50 and 1.60 for predicting no change"}}, "known_limit": "Against 12 measured cases on GaN and SiC, ten of this method's conduction edges were within about 0.8 eV, as often high as low. MgO's was about 3 eV too low, and that of an oxide of Al and Ti 1.5 eV too high. So a change in the barrier for electrons between insulators was no better than predicting none. Where our DFT code holds a lanthanide's 4f shell in the core, it uses pslibrary's PAW files with an added f projector. That projector was set by agreement with VASP, so a repeat in VASP isn't wholly independent.", "caveats": ["The learned potential treated Er as Y. DFT has Er with its 4f shell in the core, so the edges leave out any 4f levels.", "By our own rule, a cell is partly crystallised if its cations' strongest Bragg peak is over half a perfect crystal's. Glassy ones have 0.15 to 0.4 of it, and some lie between.", "The hybrid's gaps of these glasses can miss those of real films by about 2 eV either way. Silica's is 9.9 eV against a measured 8.9 (Afanas'ev and Stesmans, 2000), and MgO's barriers on GaN are 2.3 eV for holes and 0.1 for electrons, against a measured 1.2 and 2.8 (Supardan and colleagues, 2019)."], "percent_of_stacks_with_a_gap": 100.0, "channel_gap_ev": 3.154, "values": {"electron_barrier_ev": -1.165, "hole_barrier_ev": 1.359, "insulator_gap_ev": 3.349, "density_g_cm3": 7.32, "optical_permittivity": 4.14}, "standard_errors_of_sampling": {"electron_barrier_ev": 0.111, "hole_barrier_ev": 0.105, "insulator_gap_ev": 0.064, "density_g_cm3": 0.08, "optical_permittivity": 0.051}, "partly_crystallised_but_counted_with_the_rest": {"stacks": "1 of 10", "cells_of_the_glass": "0 of 6"}, "definitions": "The barrier for holes is the channel's valence edge less the insulator's, and that for electrons is the insulator's conduction edge less the channel's. By our own rule, the glass's valence edge passes over one filled level for every 20 anions, which in oxides usually puts it 0.2 to 0.7 eV under the highest, and with nitrogen can put it further. Its conduction edge passes over up to as many empty levels that are spread over fewer than ten atoms.", "run_times": ["r²SCAN and HSE06 on the channel's crystal in our DFT code (4 atoms): 11 s on 16 vCPUs (Intel Xeon).", "melt, quench and vibrations of the glass with PET-MAD, 6 runs (110 atoms): 1,863 to 2,086 s each on 4 vCPUs (AMD EPYC).", "r²SCAN relaxation of the glass in our DFT code, 6 runs (110 atoms): 272 to 1,212 s each on 16 vCPUs (Intel Xeon).", "levels of the glass in our DFT code, once with HSE06 and twice with dielectric-dependent PBE0, 6 runs (110 atoms): 610 to 817 s each on 16 vCPUs (Intel Xeon).", "melt and quench of the insulator on the channel with PET-MAD, 10 runs (292 atoms): 490 to 2,083 s each on 16 vCPUs (AMD EPYC, Intel Xeon).", "r²SCAN relaxation of the stack in our DFT code, 10 runs (382 atoms): 544 to 1,823 s each on 16 vCPUs (Intel Xeon)."]}